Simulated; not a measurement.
{"formula": "Cu4GaGe", "space_group": "Imma", "property": "electric field gradients and quadrupole couplings", "method": {"name": "r²SCAN", "program": "dft", "known_error": "In our tests on 74 crystals, 83 quadrupole couplings of various elements lay typically 10% from the measured ones, and within 25% four times in five, though small ones can be far off."}, "notes": ["The gradients are for atoms at rest. Vzz is the tensor's principal value of largest size. A coupling is the size of eQVzz/h, for the isotope's tabulated quadrupole moment Q (Stone, IAEA, INDC(NDS)-0833, 2021). A site's number counts its element's sites in the structure's order."], "caution": "Some of these results are doubtful; see the notes after them.", "structure": {"cell": {"a": 4.242, "b": 15.528, "c": 4.687}, "sites": [["Cu", "8h", 0, 0.0876, 0.4349], ["Cu", "8h", 0, 0.1657, 0.9185], ["Ga", "4e", 0, 0.25, 0.4343], ["Ge", "4a", 0, 0, 0]], "relaxed_in": "r²SCAN", "starting_structure": "a calculated one from the Alexandria database"}, "values": {"sites": {"Cu1": {"Vzz_1e21_V_per_m2": 1.19, "asymmetry": 0.95, "Vzz_axis": "at 77° to its shortest bond (to Ge)", "isotope": "63Cu", "quadrupole_coupling_size_MHz": 6.36, "highest_NQR_line_MHz": 3.62}, "Cu2": {"Vzz_1e21_V_per_m2": -0.62, "asymmetry": 0.57, "Vzz_axis": "along a", "isotope": "63Cu", "quadrupole_coupling_size_MHz": 3.32, "highest_NQR_line_MHz": 1.75}, "Ga": {"Vzz_1e21_V_per_m2": -4.37, "asymmetry": 0.8, "isotope": "69Ga", "quadrupole_coupling_size_MHz": 18.1, "highest_NQR_line_MHz": 9.94}, "Ge": {"Vzz_1e21_V_per_m2": 10.8, "asymmetry": 0.82, "isotope": "73Ge", "quadrupole_coupling_size_MHz": 51.4, "highest_NQR_line_MHz": 8.08}}}, "ground_state": {"method": "r²SCAN", "program": "dft", "energy_above_hull_meV_per_atom": 74, "magnetic_order": "none"}, "notes_on_the_results": {"notes": ["At Cu1, a coarser mesh of k-points changes the gradient by 7%.", "At Cu2, a coarser mesh of k-points changes the gradient by 7%.", "By Löwdin's projections, Cu1's d orbitals hold 9.74 electrons, and dxy + dx²−y² − (dxz + dyz)/2 − dz² is −0.03, with z along the axis of Vzz; Cu2's d orbitals hold 9.75 electrons, and dxy + dx²−y² − (dxz + dyz)/2 − dz² is 0.00, with z along the axis of Vzz. These counts move charge from anions to cations, so they compare only between sites with like neighbours, and to about 0.03 electron. A positive imbalance makes Vzz more positive, but uneven p orbitals, which aren't counted, often outweigh it.", "At Ga and Ge, a coarser mesh of k-points may change the gradient by up to a quarter, or by 0.04 × 10²¹ V/m² where it is small.", "Where the asymmetry is near 1, Vzz's sign and axis say little."]}, "run_times": {"this_property": ["r²SCAN single point with electric field gradients (12 atoms, 1,200 k-points): 16 s on 16 vCPUs (AMD EPYC).", "r²SCAN single point with electric field gradients (12 atoms, 576 k-points): 47 s on 4 vCPUs (Intel Xeon).", "r²SCAN single point (12 atoms, 576 k-points): 64 s on 4 vCPUs (Intel Xeon).", "Together these used 12 vCPU-minutes."]}}